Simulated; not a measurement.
{"formula": "SrCuScS3", "space_group": "Cmcm", "property": "point defect", "of": {"defect": "interstitial H"}, "method": {"name": "r²SCAN supercell at one k-point, searched from several starting structures in PBEsol, corrected for its size, and set against HSE06's band edges", "program": "VASP 6.6.1, with our DFT code for the band edges and the permittivity, and pydefect 0.10.1 for the correction", "known_error": "Hydrogen's levels were 0.07 eV from measured ones on average in eight semiconductors; formation energies were 0.5 eV off for Schottky and Frenkel pairs, nearly all in halides, and a like calculation of neutral oxygen vacancies was 0.8 eV off."}, "notes": ["Charges from +1 to −1 were calculated, in a supercell of 60 atoms whose images lie 9.7 Å apart. There, at one mean-value k-point, away from Γ, VASP relaxed twelve defect structures with PBEsol, and then, with r²SCAN, the best at each charge that the defect held. A relaxation stops, often at its first step in the second functional, once it is predicted to gain under 4 meV more in the first or 8 meV in the second, and that gain is counted. One that runs out of steps may have up to 50 meV left. The size correction (after Kumagai and Oba) uses a static permittivity of 13 to 21 by axis.", "H₂ is taken as no richer than at 1000 K and 1 bar, and all else is at 0 K. Steam and hydrogen's other gaseous compounds are counted only as solids at 0 K, so in a crystal that hydrogen reduces easily the true formation energy is higher.", "Only its likeliest places were calculated, so a lower one may have been missed. Only the nearest neighbours are listed, so longer bonds may be left out.", "The remaining notes are on the crystal's structure and ground state.", "r²SCAN puts Cu's and Ag's filled d levels too high, so such a compound's gap is typically 0.6 to 1.1 eV too narrow, and can close."], "values": {"host_band_gap_eV": 1.89, "stable_charges": [1, -1], "transition_levels": [{"charges": "+1/-1", "above_valence_band_eV": 1.52, "below_conduction_band_eV": 0.37}], "formation_energy_with_fermi_level_at_valence_band_top_eV": {"+1": 0.76, "-1": 3.79}, "formation_energy_with_fermi_level_in_mid_gap_eV": 1.7, "growth_for_these_energies": {"favours_the_defect": "most", "chemical_potentials_from_elements_at_0_K_eV": {"H": -0.71}, "in_equilibrium_with": ["H₂ gas at 1000 K and 1 bar"]}}, "structure": {"cell": {"a": 3.827, "b": 12.906, "c": 9.744}, "sites": [["Sr", "4c", 0, 0.2522, 0.25], ["Cu", "4c", 0, 0.5292, 0.25], ["Sc", "4a", 0, 0, 0], ["S", "4c", 0, 0.9275, 0.25], ["S", "8f", 0, 0.3679, 0.5587]], "relaxed_in": "r²SCAN", "starting_structure": "a calculated one, made by putting other elements into a structure from the Materials Project or the Crystallography Open Database and relaxing it with the learned potential PET-OMat"}, "ground_state": {"method": "r²SCAN", "program": "our DFT code", "energy_above_hull_meV_per_atom": 0, "magnetic_order": "none"}, "notes_on_the_results": {"notes": ["Aligned by the mean electrostatic potential, HSE06's valence-band top lies 0.56 eV below r²SCAN's, and its conduction-band bottom 0.16 eV above r²SCAN's, whose gap is 1.17 eV with the supercell's settings. Unless it is said below, a deep level stays put while those edges move, so its depth changes by that edge's shift.", "The level (+1/−1) takes more than one electron at once (negative U), and there the charge 0 lies 0.34 eV higher by a hydrogen-like estimate.", "At a charge of +1, it has 1 S at 1.35 Å. At a charge of −1, it has 1 Sc at 1.80 Å, 1 Cu at 2.02 Å and 1 Sr at 2.15 Å."]}, "run_times": {"this_property": ["Our DFT code, r²SCAN single point (12 atoms, 48 k-points): 9 s on 4 vCPUs (Intel Xeon).", "Our DFT code, HSE06 single point with band energies (12 atoms, 96 k-points, bands at 1 k-point): 73 s on 16 vCPUs (AMD EPYC).", "Our DFT code, r²SCAN single point with band energies (12 atoms, 96 k-points, bands at 4 k-points): 16 s on 4 vCPUs (Intel Xeon).", "Our DFT code, r²SCAN DFPT Γ-point phonons, permittivity and Born charges with their ground state (12 atoms, 96 k-points, further k-points of its own for the field's response): 53 s on 16 vCPUs (AMD EPYC).", "pydefect, finite-size charge corrections, 12 runs: 2 s each on 4 vCPUs, summing to 24 s.", "Its runs, timed or not, include those on the perfect crystal, and any on an element, but not those behind its hull of competing phases."]}}